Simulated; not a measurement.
{"formula": "ZnS", "space_group": "P3m1", "property": "relaxed structure and formation energy", "method": {"name": "r²SCAN", "program": "dft", "known_error": "On compounds other than oxides and halides in our tests, it missed measured formation enthalpies by 0.06 eV per atom and volumes by 1.6% on average. Its competing phases and elements may have used any of our builds. Put on one zero, their energies agreed within 0.13 meV per atom in nine of ten, but about one magnetic run in fifty ended in another state."}, "notes": ["A learned potential took the relaxation's first steps, and DFT finished it. No distortion of lower symmetry was looked for, except any that an order of spins or orbitals brings, so the crystal may be unstable against one.", "The hull is built from a list of measured and predicted phases of these elements, in the same method. Most of those were relaxed by a learned potential and then loosely by DFT, which in a few left the potential's cell as it was.", "A label such as Zn1 counts that element's sites, in the structure's order.", "The formation energy is relative to hcp Zn and orthorhombic S₈.", "The gap in r²SCAN is typically 20 to 30% too narrow, by our tests."], "structure": {"cell": {"a": 3.81, "c": 87.153}, "sites": [["Zn", "1a", 0, 0, 0], ["Zn", "1a", 0, 0, 0.0715], ["Zn", "1a", 0, 0, 0.1786], ["Zn", "1a", 0, 0, 0.2501], ["Zn", "1a", 0, 0, 0.3572], ["Zn", "1a", 0, 0, 0.4643], ["Zn", "1a", 0, 0, 0.5714], ["Zn", "1a", 0, 0, 0.6786], ["Zn", "1a", 0, 0, 0.7858], ["Zn", "1a", 0, 0, 0.8929], ["Zn", "1b", "1/3", "2/3", 0.0358], ["Zn", "1b", "1/3", "2/3", 0.1429], ["Zn", "1b", "1/3", "2/3", 0.2858], ["Zn", "1b", "1/3", "2/3", 0.3929], ["Zn", "1b", "1/3", "2/3", 0.5], ["Zn", "1b", "1/3", "2/3", 0.6071], ["Zn", "1b", "1/3", "2/3", 0.75], ["Zn", "1b", "1/3", "2/3", 0.8215], ["Zn", "1b", "1/3", "2/3", 0.9286], ["Zn", "1c", "2/3", "1/3", 0.1072], ["Zn", "1c", "2/3", "1/3", 0.2144], ["Zn", "1c", "2/3", "1/3", 0.3215], ["Zn", "1c", "2/3", "1/3", 0.4286], ["Zn", "1c", "2/3", "1/3", 0.5357], ["Zn", "1c", "2/3", "1/3", 0.6428], ["Zn", "1c", "2/3", "1/3", 0.7143], ["Zn", "1c", "2/3", "1/3", 0.8572], ["Zn", "1c", "2/3", "1/3", 0.9643], ["S", "1a", 0, 0, 0.0447], ["S", "1a", 0, 0, 0.1518], ["S", "1a", 0, 0, 0.2233], ["S", "1a", 0, 0, 0.3304], ["S", "1a", 0, 0, 0.4375], ["S", "1a", 0, 0, 0.5446], ["S", "1a", 0, 0, 0.6518], ["S", "1a", 0, 0, 0.7589], ["S", "1a", 0, 0, 0.8661], ["S", "1a", 0, 0, 0.9732], ["S", "1b", "1/3", "2/3", 0.0089], ["S", "1b", "1/3", "2/3", 0.1161], ["S", "1b", "1/3", "2/3", 0.259], ["S", "1b", "1/3", "2/3", 0.3661], ["S", "1b", "1/3", "2/3", 0.4732], ["S", "1b", "1/3", "2/3", 0.5803], ["S", "1b", "1/3", "2/3", 0.7232], ["S", "1b", "1/3", "2/3", 0.7947], ["S", "1b", "1/3", "2/3", 0.9018], ["S", "1c", "2/3", "1/3", 0.0804], ["S", "1c", "2/3", "1/3", 0.1875], ["S", "1c", "2/3", "1/3", 0.2947], ["S", "1c", "2/3", "1/3", 0.4018], ["S", "1c", "2/3", "1/3", 0.5089], ["S", "1c", "2/3", "1/3", 0.616], ["S", "1c", "2/3", "1/3", 0.6876], ["S", "1c", "2/3", "1/3", 0.8304], ["S", "1c", "2/3", "1/3", 0.9375]], "relaxed_in": "r²SCAN", "before_relaxation": {"source": "a calculated one from the Materials Project", "space_group": "P3m1", "cell": {"a": 3.81, "c": 87.163}, "sites": [["Zn", "1a", 0, 0, 0], ["Zn", "1a", 0, 0, 0.0715], ["Zn", "1a", 0, 0, 0.1786], ["Zn", "1a", 0, 0, 0.2501], ["Zn", "1a", 0, 0, 0.3572], ["Zn", "1a", 0, 0, 0.4643], ["Zn", "1a", 0, 0, 0.5714], ["Zn", "1a", 0, 0, 0.6786], ["Zn", "1a", 0, 0, 0.7857], ["Zn", "1a", 0, 0, 0.8929], ["Zn", "1b", "1/3", "2/3", 0.0357], ["Zn", "1b", "1/3", "2/3", 0.1429], ["Zn", "1b", "1/3", "2/3", 0.2858], ["Zn", "1b", "1/3", "2/3", 0.3929], ["Zn", "1b", "1/3", "2/3", 0.5], ["Zn", "1b", "1/3", "2/3", 0.6072], ["Zn", "1b", "1/3", "2/3", 0.75], ["Zn", "1b", "1/3", "2/3", 0.8215], ["Zn", "1b", "1/3", "2/3", 0.9286], ["Zn", "1c", "2/3", "1/3", 0.1072], ["Zn", "1c", "2/3", "1/3", 0.2143], ["Zn", "1c", "2/3", "1/3", 0.3215], ["Zn", "1c", "2/3", "1/3", 0.4286], ["Zn", "1c", "2/3", "1/3", 0.5357], ["Zn", "1c", "2/3", "1/3", 0.6429], ["Zn", "1c", "2/3", "1/3", 0.7143], ["Zn", "1c", "2/3", "1/3", 0.8572], ["Zn", "1c", "2/3", "1/3", 0.9643], ["S", "1a", 0, 0, 0.0447], ["S", "1a", 0, 0, 0.1518], ["S", "1a", 0, 0, 0.2233], ["S", "1a", 0, 0, 0.3304], ["S", "1a", 0, 0, 0.4375], ["S", "1a", 0, 0, 0.5447], ["S", "1a", 0, 0, 0.6518], ["S", "1a", 0, 0, 0.7589], ["S", "1a", 0, 0, 0.8661], ["S", "1a", 0, 0, 0.9732], ["S", "1b", "1/3", "2/3", 0.0089], ["S", "1b", "1/3", "2/3", 0.1161], ["S", "1b", "1/3", "2/3", 0.259], ["S", "1b", "1/3", "2/3", 0.3661], ["S", "1b", "1/3", "2/3", 0.4733], ["S", "1b", "1/3", "2/3", 0.5804], ["S", "1b", "1/3", "2/3", 0.7232], ["S", "1b", "1/3", "2/3", 0.7947], ["S", "1b", "1/3", "2/3", 0.9018], ["S", "1c", "2/3", "1/3", 0.0804], ["S", "1c", "2/3", "1/3", 0.1875], ["S", "1c", "2/3", "1/3", 0.2947], ["S", "1c", "2/3", "1/3", 0.4018], ["S", "1c", "2/3", "1/3", 0.509], ["S", "1c", "2/3", "1/3", 0.6161], ["S", "1c", "2/3", "1/3", 0.6876], ["S", "1c", "2/3", "1/3", 0.8304], ["S", "1c", "2/3", "1/3", 0.9375]]}}, "values": {"formation_energy_eV_per_atom": -0.981, "energy_above_hull_meV_per_atom": 0, "cohesive_energy_eV_per_atom": 3.19, "band_gap_eV": 2.71, "gap_is_direct": true, "least_direct_gap_eV": 2.71, "density_g_per_cm3": 4.13, "volume_Å3_per_atom": 19.57, "magnetic_order": "none", "dimensions_of_bonding": 3, "is_polar": true, "nearest_neighbours_Å": {"Zn–S": 2.33}, "neighbours": {"Zn1, Zn2, Zn3, Zn4, Zn5, Zn6, Zn7, Zn8, Zn9, Zn10, Zn11, Zn12, Zn13, Zn14, Zn15, Zn16, Zn17, Zn18, Zn19, Zn20, Zn21, Zn22, Zn23, Zn24, Zn25, Zn26, Zn27 and Zn28": "4 S at 2.33 to 2.34 Å [ZnS₄ tetrahedron]", "S1, S2, S3, S4, S5, S6, S7, S8, S9, S10, S11, S12, S13, S14, S15, S16, S17, S18, S19, S20, S21, S22, S23, S24, S25, S26, S27 and S28": "4 Zn at 2.33 to 2.34 Å"}, "shortest_distances_of_other_pairs_Å": {"Zn–Zn": 3.81}, "lowest_mixture_of_other_formulas": [{"formula": "ZnS2", "space_group": "Pa-3", "share_of_atoms": 0.75, "formation_energy_eV_per_atom": -0.51, "structure_is_from": "the Materials Project"}, {"formula": "Zn", "share_of_atoms": 0.25}], "energy_above_that_mixture_meV_per_atom": -599}, "measured": ["Measured on ZnS (phase not stated): band gap 3.6 eV (300 K).", "Measured on ZnS (zincblende, F-43m): band gap 3.54 eV (300 K, direct).", "Measured on ZnS (zincblende, F-43m): band gap 3.7 eV (300 K).", "Measured on ZnS (sphalerite, F-43m): band gap 3.6 eV.", "Measured on ZnS (phase not stated): band gap 3.66 eV (direct, bulk).", "Measured on ZnS (β, F-43m): cohesive energy 3.17 eV per atom (298 K).", "Measured on ZnS (phase not stated): cohesive energy 145.8 kcal/mol (atomization energy per formula unit).", "Measured on ZnS (phase not stated): cohesive energy 3.18 eV per atom (bulk 3D crystal).", "Measured on ZnS (hexagonal, P63mc): density 4.09 g/cm³.", "Measured on ZnS (wurtzite, P63mc): density 4.075 g/cm³.", "Measured on ZnS (phase not stated): density 4 g/cm³ (powder, typical pigment grade).", "Measured on ZnS (zinc blende, F-43m): formation enthalpy -49.2 kcal/mol (298 K).", "Measured on ZnS (zincblende, F-43m): formation enthalpy -205 kJ/mol (298 K).", "Measured on ZnS (F-43m): formation enthalpy -206 kJ/mol (298 K, thermochemical tables).", "Measured on ZnS (16-layer polytype, P63mc): volume 19.78 Å³/atom (diffraction).", "Measured on ZnS (8-layer polytype, P63mc): volume 19.71 Å³/atom (diffraction)."], "notes_on_the_results": {"notes": ["Through its 4 S, each Zn shares corners with 12 Zn (Zn–S–Zn 109 to 110°).", "Another structure of this formula, a measured one (COD 9000107) in space group F-43m, is level with the crystal, and has nearly the same volume.", "No moments survive from a start with parallel spins.", "The band gap is direct, at Γ."]}, "run_times": {"relaxation_and_ground_state": ["The learned potential PET-MAD, first guess at the structure, which DFT may not use (56 atoms): 13 s on 4 vCPUs (AMD EPYC).", "r²SCAN single point, 2 runs (56 atoms): 32 s (100 k-points) and 50 s (36 k-points, spin-polarised) on 16 vCPUs.", "r²SCAN relaxation (56 atoms, 36 k-points, 4 steps): 55 s on 16 vCPUs (Intel Xeon).", "r²SCAN single point with band energies, 2 runs (56 atoms, 36 k-points): 36 s (bands at 8 k-points) and 65 s (bands at 28 k-points) on 16 vCPUs (Intel Xeon).", "Together these used 64 vCPU-minutes."]}}